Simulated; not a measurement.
{"material": "amorphous Ge₂₈Sb₁₆Te₂₉Se₂₇", "family": "selector and phase-change alloys", "design": {"base": "Ge", "second": "Sb", "second_percent": 16, "third": "Te", "third_percent": 29, "fourth": "Se", "fourth_percent": 27}, "nominal_atomic_percent": {"Ge": 28.0, "Sb": 16.0, "Se": 27.0, "Te": 29.0}, "method": "A learned potential (a NEP) cooled 6 melts of about 100 atoms (starting temperature 1200 K) at 0.7 K/ps, under 0.3 GPa, and another, PET-MAD, annealed them. r²SCAN+rVV10 then relaxed each glass's atoms and volume at 0 K. The melts were cooled under a load, which was chosen to bring six trial glasses near their measured densities. So fast a quench leaves more disorder than a real glass has, and the composition may really crystallise or unmix. VASP then calculated the cells in r²SCAN+rVV10 at one k-point, without spin. A learned potential proposes how the ions follow a strain or a field, and directions in which it slides are pinned. That can leave one cell's modulus a fifth too high. The moduli are Voigt's averages, an upper bound. Neighbours are counted within 0.4 Å of the sum of their covalent radii but not across four-membered rings, and their means are over the atoms. The mean bond length averages each kind of bond's median. The formation energy is from the elements' crystals and molecules, with no correction. The electrons' responses are plain r²SCAN's. The spectrum is of independent electrons on a finer mesh, with the empty bands raised by HSE06's shift. Tauc's line is fitted where α is 100,000 to 400,000 per cm. The index is at 1550 nm, from that spectrum alone. The index leaves out the defects' absorption, below the Tauc gap or under 0.25 eV in r²SCAN. A nearly gapless cell's index can be a fifth from the others'.", "check_against_measurements": {"summary": "Against measurements on chalcogenide films and glasses, this method's mean error, and its root-mean-square error in a change, were: density 3% low and 4% (32 cases, and 1 with no value); Young's modulus 14% low and 20% (32 cases); index 7% high and 11% (18 cases); dielectric constant κ 4% high and 24% (8 cases, and 2 with no value); Tauc gap 22% low and 29% (27 cases). Over amorphous materials of all sorts, they were 1% high and 2% for 50 bond lengths, and 1% high and 13% for 53 coordination numbers. Between like materials the Tauc gap did no better than predicting no change. There were too few cases to judge dielectric constant κ. No formation energy or thermal conductivity was compared.", "properties": {"density": {"bar": "met", "least_change_taken_as_resolved": "10%"}, "Young's modulus": {"bar": "missed, with an error in a change of 20%, against a bar of 13% and 44% for predicting no change", "least_change_taken_as_resolved": "22%"}, "refractive index": {"bar": "missed, with an error in a change of 11%, against a bar of 3.5% and 22% for predicting no change", "least_change_taken_as_resolved": "13%"}, "mean bond length": {"bar": "missed, with an error in a change of 2.7% among films, against a bar of 2% and 22% for predicting no change", "least_change_taken_as_resolved": "4%"}, "mean coordination number": {"bar": "missed, with an error in a change of 13% (15% among films), against a bar of 10% and 69% for predicting no change", "least_change_taken_as_resolved": "17%"}}, "failed": {"Tauc gap, between like materials": "an error in a change of 29%, against a bar of 9% and 24% for predicting no change"}}, "remarks": ["Tauc's line is fitted to the cells' mean r²SCAN spectrum of independent electrons, raised by that much, where α is 100,000 to 400,000 cm⁻¹."], "density_g_per_cm3": {"mean": 5.245, "standard_error": 0.028, "cells": 6}, "youngs_modulus_gpa": {"mean": 22.386, "standard_error": 0.815, "cells": 6}, "refractive_index": {"mean": 3.974, "standard_error": 0.049, "cells": 4}, "static_dielectric_constant": {"mean": 24.285, "standard_error": 0.987, "cells": 3}, "tauc_gap_ev": {"mean": 0.803, "standard_error": 0.055, "cells": 4}, "mean_coordination": {"mean": 2.797, "standard_error": 0.032, "cells": 6}, "mean_bond_length_angstrom": {"mean": 2.644, "standard_error": 0.011, "cells": 6}, "formation_energy_ev_per_atom": {"mean": -0.057, "standard_error": 0.003, "cells": 6}, "neighbours": {"Ge": {"Ge": {"number": 0.381, "median_distance_angstrom": 2.544}, "Sb": {"number": 0.143, "median_distance_angstrom": 2.703}, "Se": {"number": 1.524, "median_distance_angstrom": 2.446}, "Te": {"number": 1.482, "median_distance_angstrom": 2.681}}, "Sb": {"Ge": {"number": 0.25, "median_distance_angstrom": 2.703}, "Sb": {"number": 0.292, "median_distance_angstrom": 2.934}, "Se": {"number": 1.042, "median_distance_angstrom": 2.644}, "Te": {"number": 1.677, "median_distance_angstrom": 2.887}}, "Se": {"Ge": {"number": 1.58, "median_distance_angstrom": 2.446}, "Sb": {"number": 0.617, "median_distance_angstrom": 2.644}}, "Te": {"Ge": {"number": 1.431, "median_distance_angstrom": 2.681}, "Sb": {"number": 0.925, "median_distance_angstrom": 2.887}, "Te": {"number": 0.023, "median_distance_angstrom": 2.895}}}, "spectrum": {"note": "Near and below the gap it includes the defect states that so fast a quench leaves.", "photon_energy_ev": [0.3, 0.8, 1.3, 1.8, 2.3, 2.8, 3.3, 3.8], "epsilon_2": [0.0, 1.043, 4.826, 9.328, 12.641, 13.976, 14.197, 13.416]}, "notes_on_the_results": {"remarks": ["Cell 1 gave no response to a field. The electrons didn't reach self-consistency.", "HSE06's highest filled and lowest empty levels at Γ, which may be a defect's, lie 0.82, 0.90, 0.76, 0.97 eV apart in the cells. It puts the six levels on each side of the gap 0.33 eV further apart, on average, than r²SCAN does.", "The cells' own indices are 3.871, 3.950, 3.965, 4.106, and those cells' mean density is 5.219 g/cm³."]}, "run_times": ["melt and quench on a learned NEP in LAMMPS, and an anneal on PET-MAD-S 1.6, 6 runs (100 atoms): 1,199 to 1,270 s each on 4 vCPUs (AMD EPYC).", "r²SCAN+rVV10 relaxation in VASP, 6 runs (100 atoms): 314 to 1,078 s each on 16 vCPUs (AMD EPYC, Intel Xeon).", "r²SCAN response to a field in VASP, with no result: 4,849 s on 16 vCPUs (AMD EPYC).", "r²SCAN+rVV10 elastic constants in VASP, 6 runs (100 atoms): 660 to 1,376 s each on 16 vCPUs (AMD EPYC, Intel Xeon).", "HSE06 levels in VASP, 4 runs (100 atoms): 182 to 244 s each on 16 vCPUs (AMD EPYC, Intel Xeon).", "r²SCAN optical spectrum in VASP, 4 runs (100 atoms): 406 to 641 s each on 16 vCPUs (AMD EPYC, Intel Xeon).", "r²SCAN response to a field in VASP, 3 runs (100 atoms): 1,670 to 3,053 s each on 16 vCPUs (AMD EPYC, Intel Xeon).", "r²SCAN+rVV10 force constants in VASP, 3 runs (100 atoms): 435 to 789 s each on 16 vCPUs (AMD EPYC, Intel Xeon)."]}